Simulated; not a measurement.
{"property": "XPS core-level shifts at a defect", "host": "zinc-blende AlAs", "formula": "AlAs", "space_group": "F-43m", "defect": "Be on a site of Al", "symbol": "Be_Al(-1)", "charge": -1, "series": ["Core-level shifts of the host's atoms around a guest on a site of Al in zinc-blende AlAs"], "method": "Every value is calculated by DFT, and not measured, in the plane-wave PAW program VASP 6.6.1. The cell has 216 sites, on a lattice from r²SCAN in our DFT code, with one mean-value k-point, a cutoff of 320 eV and the PAW files Al_GW, As_GW and Be_GW. The start is the lowest state of this charge in an earlier search of many sites, shapes and spins, in r²SCAN and HSE06. Its relaxation is in the meta-GGA r²SCAN, as a closed shell. That state's bonds, charges and core levels are used to choose at most three atoms, within 5.5 Å of the defect. On that structure, r²SCAN, the screened hybrid HSE06 and the GGA PBEsol give each one's binding energy as the difference of two total energies (ΔSCF), without and with a whole core hole. Its electron leaves the cell, the valence electrons relax, and the atoms and the other core electrons are held. The hole has no spin, and there is no spin–orbit coupling. Such an energy holds a constant of the PAW file, so only its shift is given, from a reference in the same supercell. Our own code aligns each cell with the perfect one by its far atoms' core levels, and takes out the potential of a charged defect's images, as Kumagai and Oba's point charges (Phys. Rev. B 89, 195205) in the crystal's calculated static permittivity. Bader charges are from critic2, with the smooth valence density summed in the whole density's basins, so they can differ from all-electron ones. The warm-ups start from neutral atoms' density, which in a charged cell draws a harmless warning from VASP's mixer (BRMIX).", "definitions": "A positive shift is to a higher binding energy. It's that between two peaks of one sample, with one Fermi level, in the limit of few defects. A defect that moves the Fermi level also moves all the peaks together, which isn't counted. A charged defect's own potential is counted, with no screening by free carriers or by a nearby defect of the other sign. The initial-state part is from the Kohn–Sham core level in the ground state, and the screening part is the rest, which is negative where the electrons screen the hole better than at the reference. The final state is the one that an SCF with a closed shell reached, and there are no satellites, widths or intensities. Few atoms lie beside a dilute defect, so a shift doesn't show that its peak could be seen. A small v is a vacancy.", "lab_check": "This method missed its lab check, whose mark was a mean miss of 25%. On 36 shifts of a host's atom with one or two known bonds changed, r²SCAN's mean miss was 0.63 eV, or 56% of the measured shifts' mean size (59% in HSE06 and 52% in PBEsol). Of the 34 that were measured at 0.3 eV or more, it gave 33 the right sign and 1 almost no shift, but it gave the smaller shift of Si–H in silicon the wrong sign. All are lines of O, C, Si, Ge or As, so no metal's line was checked, and none was measured at a lone defect in a bulk crystal. They are of the same bond at a surface, at an interface or in a film, where its strain, screening and charge differ. Our shift was too large in 13 of the 14 where our defect was charged (mostly O–H), and too small in 15 of the 22 where it was neutral. On 6 shifts between two forms of a guest, mostly in heavily doped or implanted samples, r²SCAN's mean miss was 2.55 eV (89%), with every sign right. Most of that miss is from two shifts in SiO₂ between forms of opposite charge, which it made about 2.5 times too large.", "known_error": "In our tests in r²SCAN, a cell about twice as large moved 35 shifts at 16 charged defects by a mean 0.02 eV (1.5% of their mean size) and at most 0.08, and 12 shifts at 6 neutral ones by a mean 0.04 eV (6%) and at most 0.15, at a deep defect in silicon. A cutoff of 600 eV with harder PAW files for the light elements moved 20 shifts by a mean 0.01 eV (0.7%). Like atoms' core levels in the perfect cells differ by up to 0.04 eV, and mostly by under 0.01, so a shift of under 0.1 eV means little. Searching 61 defects again, with three times the random moves, found a lower state at 7 of their 183 stable charges (4%).", "notes": ["Be's own line isn't given, as this defect is the reference for Be's other forms in this crystal.", "With one k-point, atoms that should be alike beside a deep defect in silicon can differ in their places and shifts, and the most shifted of them is the one given. This host has shown the same error.", "This PAW file for As freezes the shallow 3d shell that holds the hole, which can put its shifts off, above all beside O or F. ", "In our tests on a few gas molecules, the frozen core of this PAW file for Al put two Al 2p shifts a mean 0.15 eV (12%) off all-electron ΔSCF's in PySCF."], "lines": [{"line": "As 3d", "atom": "As5", "which": "the As whose bonds the defect changes most, or one of several such, which is on or near a site of its own, 2.3 Å from the nearest part of the defect", "neighbours_in_r²SCAN": "1 Be at 2.31 Å and 3 Al at 2.45 Å", "Bader_charge_in_r²SCAN_e": -1.99, "against": "the line of As in the perfect crystal", "shift_eV": {"r²SCAN": -0.57, "HSE06": -0.57, "PBEsol": -0.52}, "agreement_between_methods": "The three methods agree on the sign. They span 0.05 eV, or 9% of their mean size.", "parts_in_r²SCAN_eV": {"initial_state": -0.58, "screening": 0.01}, "alignment_and_images_included_in_r²SCAN_eV": -0.25, "reference_sites_in_r²SCAN": [{"neighbours": "4 Al at 2.46 Å", "Bader_charge_e": -1.99}]}, {"line": "Al 2p", "atom": "Al15", "which": "of the Al at and around the defect, the one with the largest initial-state shift, which is on or near a site of its own, 4.0 Å from the nearest part of the defect", "neighbours_in_r²SCAN": "4 As at 2.45 to 2.48 Å", "Bader_charge_in_r²SCAN_e": 1.98, "against": "the line of Al in the perfect crystal", "shift_eV": {"r²SCAN": -0.36, "HSE06": -0.35, "PBEsol": -0.33}, "agreement_between_methods": "The three methods agree on the sign. They span 0.03 eV, or 9% of their mean size.", "parts_in_r²SCAN_eV": {"initial_state": -0.35, "screening": -0.01}, "alignment_and_images_included_in_r²SCAN_eV": -0.24, "reference_sites_in_r²SCAN": [{"neighbours": "4 As at 2.46 Å", "Bader_charge_e": 1.99}]}], "structure_in_r²SCAN": {"shape": "One Be lies on a 4-fold site of Al, with 4 As at 2.31 Å.", "largest_force_eV_per_Å": 0.03, "triplet_above_the_closed_shell_at_this_structure_and_k_point_eV": 2.06, "nearest_and_most_shifted_atoms": {"columns": "atom, x, y and z (Å from the defect's middle), Bader charge (e), and initial-state shift (eV; Al 2p and As 3d) from its own site in the perfect crystal, or for one of the defect's own atoms from its reference", "rows": ["Be1 0.000 0.000 0.000 +1.53 –", "As2 -1.336 -1.330 1.330 -1.99 -0.58", "As3 1.330 1.336 1.330 -1.99 -0.58", "As4 1.330 -1.330 -1.336 -1.99 -0.58", "As5 -1.333 1.333 -1.333 -1.99 -0.58", "Al6 -0.028 -2.792 2.792 +1.98 -0.35", "Al7 2.792 -2.792 -0.028 +1.98 -0.35", "Al8 2.792 0.028 2.792 +1.98 -0.35", "Al9 -2.796 -2.792 0.024 +1.99 -0.35", "Al10 -2.796 -0.024 2.793 +1.99 -0.35", "Al11 2.793 2.796 0.024 +1.99 -0.35", "Al12 2.793 -0.024 -2.796 +1.99 -0.35", "Al13 0.024 -2.792 -2.796 +1.99 -0.35", "Al14 0.024 2.796 2.793 +1.99 -0.35", "Al15 -2.795 0.027 -2.795 +1.98 -0.35", "Al16 -0.027 2.795 -2.795 +1.98 -0.35", "Al17 -2.795 2.795 -0.027 +1.98 -0.35"]}, "primitive_cell_Å": ["2.8394 -2.8394 0.0000", "-2.8394 0.0000 -2.8393", "2.8394 2.8394 0.0000"], "supercell_matrix": [[-3, -6, -3], [-3, 0, 3], [-3, 0, -3]], "nearest_image_Å": 17}, "run_times": ["r²SCAN relaxation in VASP, with core levels and a triplet's single point (216 atoms): 787 s on 16 vCPUs (AMD EPYC).", "r²SCAN relaxation of the perfect cell in VASP, with core levels (216 atoms): 472 s on 16 vCPUs (AMD EPYC).", "r²SCAN single point in VASP, and its Bader charges in critic2, 2 runs (216 atoms): 259 to 317 s each on 16 vCPUs (AMD EPYC).", "r²SCAN single points without a core hole and with each, in VASP, from a semilocal warm-up, 3 runs (216 atoms): 641 to 1,043 s each on 16 vCPUs (AMD EPYC).", "HSE06 single point without a core hole, in VASP, from a semilocal warm-up, 2 runs (216 atoms): 947 to 1,664 s each on 16 vCPUs (AMD EPYC).", "HSE06 single point with a core hole, in VASP, from a semilocal warm-up, 4 runs (216 atoms): 1,069 to 1,848 s each on 16 vCPUs (AMD EPYC).", "PBEsol single points without a core hole and with each, in VASP, from a semilocal warm-up, 3 runs (216 atoms): 235 to 627 s each on 16 vCPUs (AMD EPYC).", "PBEsol single point without a core hole, in VASP, from a semilocal warm-up (216 atoms): 310 s on 16 vCPUs (AMD EPYC)."]}